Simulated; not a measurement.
{"formula": "FeTe2", "space_group": "Pnnm", "property": "the band gap in LAK, TASK, mTASK or HLE17, semilocal stand-ins for a hybrid", "method": {"name": "a meta-GGA made for gaps, starting from the crystal as relaxed in r²SCAN", "program": "VASP 6.6.1", "settings": {"functional": "LAK"}, "run_in": "LAK", "in_general": "Each meta-GGA is self-consistent on the ground state's structure and magnetic order, without spin–orbit coupling. In our tests against measured gaps, mean errors for s–p semiconductors and wide-gap insulators were: TASK +0.1 and −0.5 eV, mTASK +0.4 and +0.5, LAK −0.2 and −2.4, HLE17 −0.3 and −1.7, and r²SCAN −0.6 and −2.5. All were low for oxides with empty d shells, and TASK averaged −0.7 in oxides and fluorides. VASP gives the levels, and our own scripts find the band edges. Any check in GPAW calls Libxc through a wrapper of our own for LAK and HLE17, and makes some of its PAW files afresh."}, "structure": {"cell": {"a": 5.246, "b": 6.246, "c": 3.88}, "sites": [["Fe", "2a", 0, 0, 0], ["Te", "4g", 0.2241, 0.363, 0]], "relaxed_in": "r²SCAN", "starting_structure": "a calculated one from the Materials Project"}, "values": {"band_gap_in_LAK_in_eV": 0.71, "excess_of_the_least_direct_gap_over_the_band_gap_in_LAK_in_eV": 0.35}, "notes_on_the_results": {"notes": ["Band gap in LAK, by VASP, on the structure that r²SCAN gave: 0.71 eV, indirect, from a point near k = (0.29, 0, 0) to the zone-boundary point k = (0, 0.5, 0.5). The least direct gap is 1.06 eV, at a point near k = (0.2, 0, 0). Here k is in the reciprocal axes of the conventional cell.", "Band gap in r²SCAN itself, by our DFT code in the ground state: 0.43 eV, indirect, from a point near k = (0.29, 0, 0) to the zone-boundary point k = (0, 0.5, 0.5)."]}, "run_times": {"this_calculation": ["VASP, LAK ground state and band-edge search (6 atoms, 144 k-points): 2.9 min on 16 vCPUs (AMD EPYC)."]}}